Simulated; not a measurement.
{"formula": "Ta3PdN", "space_group": "Cmcm", "property": "Bader charges", "method": {"name": "r²SCAN, with Bader's analysis of the density", "program": "our DFT code", "known_error": "In our tests on over 100 crystals, our DFT code's and VASP's mean charges of an element differed by 0.01 e in the median, and by about 0.3 e at most, in perchlorates, where our DFT code's match a calculation with all the electrons."}, "notes": ["Sites are numbered by element in the order of the structure's list, and are given only where an element's atoms differ by 0.05 e or more.", "A Bader charge is not an oxidation state: in a salt it's usually smaller, and in an alloy it also counts how the atoms share the space.", "Our own script averages the atoms' charges, and gives any maximum of the density on a bond between two like atoms of a non-metal or metalloid to those atoms.", "Electrons between the atoms, as in an electride, count as an atom's unless the density has a maximum there.", "The values leave out spin–orbit coupling."], "structure": {"cell": {"a": 3.095, "b": 10.898, "c": 8.675}, "sites": [["Ta", "4c", 0, 0.0335, 0.25], ["Ta", "8f", 0, 0.369, 0.0378], ["Pd", "4c", 0, 0.7495, 0.25], ["N", "4a", 0, 0, 0]], "relaxed_in": "r²SCAN", "starting_structure": "a calculated one from the Alexandria database"}, "values": {"mean_charges_e": {"Ta": 1.12, "Pd": -1.46, "N": -1.91}, "charges_of_unlike_sites_e": {"Ta1": 0.96, "Ta2": 1.21}, "mean_basin_volumes_Å3": {"Ta": 14.6, "Pd": 19.4, "N": 9.8}}, "ground_state": {"method": "r²SCAN", "program": "our DFT code", "energy_above_hull_meV_per_atom": 103, "magnetic_order": "none"}, "run_times": {"this_property": ["Our DFT code, r²SCAN single point with Bader charges (10 atoms, 648 k-points): 44 s on 4 vCPUs (AMD EPYC)."]}}